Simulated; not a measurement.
{"formula": "Sr3Co(CN)3", "space_group": "P6_3/m", "property": "point defect", "of": {"defect": "S on N's site"}, "method": {"name": "r²SCAN supercell at one k-point, searched from several starting structures in PBEsol, corrected for its size, and set against HSE06's band edges", "program": "VASP 6.6.1, with our DFT code for the band edges and the permittivity, and pydefect 0.10.1 for the correction"}, "notes": ["Charges from +1 to −3 were calculated, in a supercell of 60 atoms whose images lie 10.2 Å apart. There, at one mean-value k-point, away from Γ, VASP relaxed 20 defect structures with PBEsol, and then, with r²SCAN, the best at each charge that the defect held. A relaxation stops, often at its first step in the second functional, once it is predicted to gain under 4 meV more in the first or 8 meV in the second, and that gain is counted. One that runs out of steps may have up to 50 meV left. The size correction (after Kumagai and Oba) uses a static permittivity of 10.2 to 12.8 by axis.", "N₂ is taken as no richer than at 1000 K and 1 bar, and all else is at 0 K.", "The remaining notes are on the crystal's structure and ground state.", "The gap in r²SCAN is typically 20 to 30% too narrow, by our tests."], "caution": "Some of these results are doubtful; see the notes after them.", "values": {"host_band_gap_eV": 1.69, "stable_charges": [1, -1, -2], "further_charges_may_be_stable": true, "transition_levels": [{"charges": "+1/-1", "above_valence_band_eV": 0.58, "below_conduction_band_eV": 1.1}, {"charges": "-1/-2", "above_valence_band_eV": 1.15, "below_conduction_band_eV": 0.54}], "formation_energy_with_fermi_level_at_valence_band_top_eV": {"+1": 3.1, "-1": 4.26, "-2": 5.41, "-3": 7.31}, "formation_energy_with_fermi_level_in_mid_gap_eV": 3.42, "growth_for_these_energies": {"favours_the_defect": "most", "chemical_potentials_from_elements_at_0_K_eV": {"S": -3.97, "N": -1.49}, "in_equilibrium_with": ["elemental C", "elemental Co", "solid SrS from the Materials Project"]}, "unpaired_electrons": {"+1": 0, "-1": 0, "-2": 1}, "capture_of_a_carrier": {"charge_before": -2, "captures": "hole", "zero_phonon_line_eV": 1.15, "relaxation_energy_eV": 0.56, "mean_phonon_energy_meV": 65, "huang_rhys_factor": 8.6, "classical_barrier_to_nonradiative_capture_eV": 0.15, "emission_peak_if_radiative_eV": 0.58, "emission_width_at_300_K_eV": 0.49}}, "structure": {"cell": {"a": 8.68, "c": 5.389}, "sites": [["Sr", "6h", 0.372, 0.0655, 0.25], ["Co", "2c", "1/3", "2/3", 0.25], ["C", "6h", 0.1492, 0.6957, 0.25], ["N", "6h", 0.0236, 0.7248, 0.25]], "relaxed_in": "r²SCAN", "starting_structure": "a calculated one from the Materials Project"}, "ground_state": {"method": "r²SCAN", "program": "our DFT code", "energy_above_hull_meV_per_atom": 0, "magnetic_order": "none"}, "notes_on_the_results": {"notes": ["Aligned by the mean electrostatic potential, HSE06's valence-band top lies 0.17 eV below r²SCAN's, and its conduction-band bottom 0.29 eV above r²SCAN's, whose gap is 1.22 eV with the supercell's settings. Unless it is said below, a deep level stays put while those edges move, so its depth changes by that edge's shift.", "The level (+1/−1) is where those two charges cross, but the charge 0 may be stable between them, since the search for a trapped hole found only one that has at most a quarter of its orbital on any one atom, and whose depth this method can't give. The charge of +1 may not be stable at all, since the state at a charge of 0 may lie lower.", "At a charge of +1, it has 1 C at 1.70 Å, where N had 1 C at 1.24 Å, and lies 0.8 Å off the site. At a charge of −1, it has 6 Sr at 2.94 to 3.12 Å and 5 N at 3.25 to 3.30 Å, where N had 1 C at 1.24 Å and 3 Sr at 2.55 to 2.99 Å (of which 1 C is now 3.63 Å away), and lies 2.7 Å off the site. At a charge of −2, with one unpaired electron and 80% of the atoms' spin on one Co and one C, it has 6 Sr at 2.96 to 3.09 Å and 5 N at 3.25 Å, where N had 1 C at 1.24 Å and 3 Sr at 2.55 to 2.99 Å (of which 1 C is now 3.68 Å away), and lies 2.8 Å off the site.", "At a charge of −2 the defect can capture a hole from the valence-band top, which frees 1.15 eV. The atoms then move, by 2.4 amu^½ Å in mass-weighted distance, and give 0.56 eV to phonons, so the emission peaks at 0.58 eV. Of that relaxation, 0.16 eV is the correction for the cell's size, mostly for the ions' polarisation beyond it. The motion and its forces are only those within the cell. By the forces that set off that motion, the phonons' mean energy is 65 meV, and so the Huang–Rhys factor is 8.6. That makes the band 0.45 eV wide at half its height in the cold, and 0.49 eV at 300 K. The two states' parabolas cross 0.15 eV up, which is the classical barrier to capture without light. Any error in HSE06's gap passes into these energies. Stiff modes rule the phonons' mean energy, so the Huang–Rhys factor is a lower bound. In our tests in GaN, this method's emission peaks were 0.15 to 0.9 eV too low.", "These further numbers aren't settled. A state at a charge of 0 isn't counted, since a carrier might trap itself more deeply. If it is counted, then by r²SCAN's own states, at +1, 0, −1, −2 and −3, the metastable (0/−1) lies 0.54 eV above the valence-band top. At a charge of 0 the search for a trapped hole found one that is bound by 0.55 eV, but only 15% of it lies on its leading atom. The distortion that traps the hole costs 0.32 eV, so that its light would peak at 0.82 eV.", "At a charge of −1 and −2 it has moved so far that it is really an interstitial beside a vacancy. Only the nearest neighbours are listed, so longer bonds may be left out. HSE06 may make the gap of a non-magnetic compound of Co far too wide, as it does pyrite's by over 1 eV, so levels may lie nearer one edge or both than is given. The edges' error also passes into the formation energies of charged states, and of those with a shallow or localised carrier."], "on_the_method": {"known_error": "Twenty donors' levels were 0.15 eV from measured ones on average, but the seven deeper than 0.1 eV were 0.4 off and the worst 1.4; formation energies were 0.5 eV off for Schottky and Frenkel pairs, nearly all in halides, and a like calculation of neutral oxygen vacancies was 0.8 eV off."}}, "run_times": {"this_property": ["Our DFT code, r²SCAN single point (20 atoms, 45 k-points): 8 s on 4 vCPUs (Intel Xeon 6975P-C).", "Our DFT code, HSE06 single point with band energies (20 atoms, 45 k-points, bands at 1 k-point): 74 s on 16 vCPUs (AMD EPYC).", "Our DFT code, r²SCAN single point with band energies (20 atoms, 96 k-points, bands at 4 k-points): 18 s on 4 vCPUs (AMD EPYC).", "Our DFT code, r²SCAN DFPT Γ-point phonons, permittivity and Born charges with their ground state (20 atoms, 45 k-points, further k-points of its own for the field's response): 50 s on 16 vCPUs (AMD EPYC).", "pydefect, finite-size charge corrections, 39 runs: 2 to 4 s each on 4 vCPUs, summing to 1.7 min.", "Its runs, timed or not, include those on the perfect crystal, and any on an element, but not those behind its hull of competing phases."]}}